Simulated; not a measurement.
{"material": "amorphous Al₅₇Ti₂₉Hf₁₄ oxide", "nominal_atomic_percent": {"Al": 20.99, "Hf": 5.16, "O": 63.17, "Ti": 10.68}, "how_its_cells_were_made": "The learned potential PET-MAD-S 1.6 cooled 6 melts of about 101 atoms (starting temperature 3100 to 3600 K) at 69 to 79 K/ps, with its pressure corrected to DFT's, to 45% of their starting temperature, and then to 300 K in a few ps. VASP, in r²SCAN+rVV10 without spin, then relaxed each glass's atoms and volume at 0 K. Springs kept the hot anions from pairing. So fast a quench leaves more disorder than a real glass has, and the composition may really crystallise or unmix.", "cells": 6, "density": {"method": "The volume that VASP's r²SCAN+rVV10 gave after the learned potential's quench.", "known_error": "It was 4% from the measured density (root mean square) in 45 oxide glasses and dense films.", "g_per_cm3": 4.57}, "thermal_conductivity": {"method": "Calculated by the harmonic theory of Allen and Feldman, in r²SCAN+rVV10 without spin, by our plane-wave PAW DFT code. That relaxed each cell's atoms again at its volume, to 0.003 eV/Å, and found its force constants by perturbation theory, at 500 eV and Γ. They were interpolated to 4×4×4 wavevectors, with the long-ranged forces of the Born charges. A mode's diffusivity sums its couplings to the others by the heat flux, and we gave that sum's delta function a Gaussian's standard deviation of 1.3 to 1.4 meV, which is four spacings of the lower half of the modes. The modes have Bose–Einstein statistics, and the structure is frozen at every temperature. Anharmonicity, the long free paths of sound waves, any electrons' heat and a film's interfaces are left out.", "known_error": "It usually reads low, and it failed its check on films. For about 55 bulk oxide glasses at room temperature, it gave a median 0.8 of the measured value, and 0.65 to 1.1 for eight in ten. About a quarter of those were measured as diffusivities, which we multiplied by our own heat capacities. For 19 oxide and nitride films the median was 0.8 too, but that range was 0.5 to 1.6, and it predicted the changes between one laboratory's films no better than assuming none. In–Zn and In–Ga–Zn oxides read 0.45 to 0.75, and no oxide of Hf or Zr could be checked. Other temperatures are nearly unchecked, and the cold values can be much lower still, as Si₃N₄'s was at 100 K.", "numerical_tests": "In tests on three to fourteen oxide cells each, other k-points, a higher cutoff or HSE06 moved the value at 300 K by under 2%. Twice the atoms moved Al₂O₃'s by 2%, and SiO₂'s by −1 ± 8%. VASP's force constants, with our own sum, agreed within 3% in two cells.", "cautions": ["Some of these results are doubtful; see the notes after them."], "at_300_k_w_per_m_k": 1.2, "its_standard_error_over_the_cells": 0.02, "by_cell_at_300_k_w_per_m_k": {"1": 1.2, "2": 1.24, "3": 1.14, "4": 1.23, "5": 1.21, "6": 1.17}, "thermal_diffusivity_at_300_k_mm2_per_s": 0.462, "by_temperature_w_per_m_k": {"100 K": 0.463, "150 K": 0.727, "200 K": 0.932, "250 K": 1.09, "300 K": 1.2, "400 K": 1.34, "500 K": 1.42, "600 K": 1.48}, "notes_on_the_results": {"cautions": ["In cell 6, some interpolated modes away from Γ are imaginary, and are left out."]}}, "minimum_thermal_conductivity": {"method": "Cahill and Pohl's formula, for comparison, with the speeds of sound from Voigt's averages of VASP's r²SCAN+rVV10 elastic constants. For those a learned potential proposed how the ions follow a strain.", "known_error": "For about 75 oxides and nitrides, the value at 300 K was a median 1.0 times the measured one, and 0.7 to 1.6 for eight in ten. Such cells' Young's moduli average about a fifth under the measured ones, so the speeds are probably a tenth low.", "longitudinal_and_transverse_speeds_km_per_s": [6.53, 3.58], "at_300_k_w_per_m_k": 1.3, "at_high_temperature_w_per_m_k": 1.5}, "thermodynamics": {"method": "Our harmonic sums over the same r²SCAN+rVV10 modes of our DFT code, at constant volume.", "known_error": "They weren't checked against measurements. They leave out anharmonicity, expansion, the glass transition and the configurational entropy.", "heat_capacity_j_per_g_k": {"100 K": 0.181, "150 K": 0.308, "200 K": 0.416, "250 K": 0.502, "300 K": 0.569, "400 K": 0.657, "500 K": 0.71, "600 K": 0.743}, "vibrational_entropy_at_300_k_j_per_k_and_mole_of_atoms": 15.1, "zero_point_energy_mev_per_atom": 82.8}, "vibrations": {"method": "Our sums over the same harmonic r²SCAN+rVV10 modes and Allen–Feldman diffusivities of our DFT code, with the cells pooled. A participation ratio is 1 where all atoms share a mode's energy equally.", "known_error": "They weren't checked against measurements. In four cells of various glasses, VASP's wavenumbers agreed within about 5 cm⁻¹ (root mean square). So small a cell describes the lowest band poorly, and overstates a localised mode's participation ratio.", "columns": ["per cent of the modes", "their mean diffusivity in mm²/s", "per cent of the conductivity at 300 K", "their mean participation ratio at Γ", "per cent of the infrared intensity at Γ, by the Born charges of every cell"], "by_wavenumber_per_cm": {"0 to 50": [0.6, 1.751, 3.3, 0.16, 0.0], "50 to 100": [3.5, 0.641, 7.1, 0.16, 0.6], "100 to 150": [5.5, 0.542, 9.1, 0.27, 1.1], "150 to 200": [6.7, 0.528, 10.5, 0.42, 2.3], "200 to 250": [7.6, 0.513, 11.2, 0.46, 3.6], "250 to 300": [8.0, 0.498, 10.9, 0.48, 4.8], "300 to 350": [7.7, 0.49, 9.9, 0.48, 6.3], "350 to 400": [7.3, 0.456, 8.2, 0.48, 8.3], "400 to 450": [7.0, 0.433, 6.9, 0.46, 9.2], "450 to 500": [6.8, 0.406, 5.8, 0.42, 9.0], "500 to 550": [6.2, 0.377, 4.5, 0.41, 10.5], "550 to 600": [5.9, 0.336, 3.5, 0.4, 8.9], "600 to 650": [5.4, 0.3, 2.6, 0.37, 9.1], "650 to 700": [4.7, 0.291, 1.9, 0.33, 7.3], "700 to 750": [4.3, 0.279, 1.5, 0.3, 6.1], "750 to 800": [4.0, 0.257, 1.2, 0.26, 3.9], "800 to 850": [3.6, 0.276, 1.0, 0.23, 4.5], "850 to 900": [2.7, 0.277, 0.6, 0.17, 2.1], "900 to 950": [1.8, 0.214, 0.3, 0.11, 1.5], "950 to 1000": [0.5, 0.194, 0.1, 0.05, 0.9]}}, "dielectric_response": {"method": "Perturbation theory in r²SCAN+rVV10 by our DFT code, on a shifted 2×2×2 mesh, with the ions' part from the harmonic modes at Γ. One soft mode can dominate that part in a cell, so these are medians over every cell.", "known_error": "These weren't themselves checked against measurements. In 356 oxide cells both constants were a median 2% above those of a method in VASP, whose static constant erred by about 25% against measured oxides. That one was 1.6 to 1.8 times too high for five of nine films with much La or Zr, and only 0.4 to 0.6 of the four highest measured constants, those of Nb₂O₅, SrTa₂O₆, LaLuO₃ and a bismuth borate.", "electronic_dielectric_constant": 3.86, "static_dielectric_constant": 15.0, "mean_born_charges_e": {"Al": 3.04, "Hf": 4.92, "O": -2.17, "Ti": 4.52}}, "run_times": ["r²SCAN+rVV10 relaxation, perturbation theory with a field and Allen–Feldman sums in our DFT code, 6 runs (98 to 103 atoms): 410 to 599 s each on 16 vCPUs (AMD EPYC)."]}